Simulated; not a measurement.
{"material": "amorphous SiO₂/largely crystalline HfO₂ with an oxide layer of 75% Y and 25% Tl", "family": "dipole layers between amorphous silica and largely crystalline hafnia", "design": {"dopant": "Tl", "codopant": "Y", "share": 75}, "added_cations_1e14_per_cm2": {"Tl": 1.81, "Y": 5.44}, "method": "Learned potentials made this structure. NEP89 quenched the two films, and PET-MAD relaxed them, and then, with every mass set to 25 u, melted the middle of the stack at 5000 K, held it at 3200 K for 4.5 ps, cooled it to 1400 K in 9 ps and then to 100 K, and relaxed it. r²SCAN at 500 eV (PAW, Γ point, dipole correction) then relaxed it for up to 12 steps, towards 0.12 eV/Å. Atoms tagged 0 stayed where the potentials put them, and those tagged 2 moved as one body. The undoped stacks' and crystalline oxides' values were calculated beforehand in the DFT code, with the same PAW files. A threshold shift is the vacuum step of a blank, which is the same stack with a layer of HfO₂, less this stack's.", "check_against_measurements": "This method missed its check: for six elements, differences between mean shifts were 0.32 V off, where 0.25 was allowed and predicting no change gives 0.44. That supports a large change's direction, and not its size. The other quantities are unchecked. No measured shift was compared for Tl. Measured with Y alone, in other stacks: −0.14 V for 0.1 nm of its oxide, and −0.22 V for 0.7 nm (Zheng et al., IEEE Transactions on Electron Devices, 2022).", "limits": "There is no silicon channel, gate metal or fixed charge, and the layer was put at the interface by hand. The potentials have no explicit long-range electrostatics. PET-MAD's energies favour large dipoles more than r²SCAN's do, so it probably exaggerates differences between layers. The slab's free faces can set its gap. The melt's height is fixed by an assumed volume for each oxide, which the added thickness mostly repeats.", "note": "This is one small glass. Its step scatters from glass to glass by 0.6 to 1.2 V, depending on the layer, so only the mean of many is a prediction. A state's shares are as the DFT code divides it among the atoms, and another division would give other shares.", "zero_of_the_shifts": "The blank only adds HfO₂ to HfO₂, which should shift nothing, yet its vacuum step lies 0.26 ± 0.05 V from that of the stack with no layer, for an unknown cause. So the zero of these shifts is unsure by about that much, and those from the blank were mostly more negative than the measured ones.", "threshold_shift_of_all_cells_V": {"mean": -0.614, "standard_error": 0.071, "cells": 126, "mean_from_the_stack_with_no_layer": -0.345}, "r2SCAN": {"vacuum_step_hafnia_less_silica_eV": -0.976, "slab_gap_eV": 4.224, "highest_filled_state_shares": {"O": 0.95, "Si": 0.01, "Hf": 0.02, "Y": 0.02, "Tl": 0.01}, "lowest_empty_state_shares": {"O": 0.39, "Si": 0.0, "Hf": 0.6, "Y": 0.0, "Tl": 0.01}, "threshold_shift_V": -0.952, "largest_force_left_eV_per_angstrom": 0.179, "dopants": {"Tl": {"effective_coordination_number": 5.12, "oxygen_bond_angstrom": 2.879, "share_of_its_oxygens_on_Si": 0.67, "share_of_its_oxygens_on_Hf": 0.58}, "Y": {"effective_coordination_number": 4.94, "oxygen_bond_angstrom": 2.24, "share_of_its_oxygens_on_Si": 0.58, "share_of_its_oxygens_on_Hf": 0.5}}, "Si_O_Si_bridges": 40, "oxygens_on_one_Si": 16, "O_O_bonds": 0}, "structure_from_the_learned_potentials": {"cell_angstrom": [10.5, 10.5, 29.0], "elements": "O O O O Si O O Si Si Si O O Si O O O O Si Si O O O O O Si Si O Si O O O O O Si Si Si O Si Si Si Si O O O O O O Si O O O O O O O O O O Si Si Si O O Si O O Si O O O Si O O O O O Hf O O Hf O O O O Hf O O O O O O O Hf O Hf O Hf O O Hf O O Hf Hf Hf Hf O Hf Hf O O Hf O O Hf O O O O O O Hf Hf O Hf O O O O O Hf Hf Hf O O Hf O Hf O O Hf O O O O O O O Y O Y Tl Tl Y Y Y O O O Y O O", "tags": "101101000001100010010001011001010111111110001101100101011110111010010001211112222122122111112211122211121112211212122121211121121212222212211222111111111111111111", "positions_angstrom": [[1.177, 3.883, 12.026], [8.428, 9.501, 7.398], [1.264, 2.569, 9.586], [7.609, 8.757, 9.661], [6.46, 1.243, 5.921], [9.82, 3.636, 14.288], [7.334, 5.438, 5.638], [0.918, 10.482, 6.436], [5.293, 10.36, 8.166], [8.407, 6.592, 6.097], [3.147, 2.494, 6.004], [8.717, 4.562, 12.072], [5.628, 5.86, 11.008], [2.041, 4.934, 5.975], [6.105, 4.55, 7.888], [6.341, 0.931, 7.514], [5.204, 0.114, 9.787], [0.314, 2.493, 8.248], [7.405, 8.448, 8.093], [1.994, 9.769, 10.12], [0.814, 1.424, 7.158], [8.409, 8.034, 5.266], [5.873, 8.886, 7.705], [5.702, 5.763, 12.61], [0.693, 5.272, 6.842], [0.759, 4.086, 17.188], [5.27, 1.376, 11.998], [3.574, 0.929, 6.05], [9.287, 2.164, 8.641], [5.343, 2.722, 9.647], [3.861, 0.274, 7.525], [3.414, 9.643, 13.579], [2.281, 0.068, 5.538], [0.672, 9.465, 9.276], [7.014, 8.228, 11.057], [8.414, 5.603, 10.891], [5.904, 0.68, 16.145], [0.465, 6.482, 9.521], [9.086, 1.304, 10.017], [9.393, 4.953, 13.502], [3.121, 9.87, 15.154], [7.872, 6.982, 7.589], [10.147, 10.115, 5.487], [5.003, 0.852, 5.252], [0.082, 5.998, 13.074], [0.048, 8.016, 9.63], [0.218, 3.897, 7.507], [5.91, 1.475, 10.523], [2.538, 0.391, 17.97], [9.927, 5.966, 6.071], [1.153, 6.205, 8.07], [1.483, 6.134, 10.722], [7.592, 0.254, 5.261], [8.131, 7.082, 11.6], [3.555, 4.084, 8.015], [7.518, 1.266, 10.413], [2.677, 5.855, 13.089], [6.974, 5.203, 10.311], [0.952, 2.475, 11.191], [6.264, 4.364, 6.256], [1.416, 5.535, 12.218], [9.931, 10.451, 9.74], [9.59, 5.627, 9.785], [4.898, 4.13, 8.929], [9.88, 2.019, 11.268], [6.743, 2.852, 5.807], [3.355, 4.049, 6.39], [1.888, 1.493, 12.064], [0.94, 9.397, 7.64], [4.732, 4.597, 5.701], [8.635, 9.6, 5.789], [4.481, 5.122, 10.147], [4.573, 9.431, 21.933], [5.508, 6.949, 15.246], [1.099, 5.277, 18.29], [5.95, 3.828, 15.577], [7.348, 2.425, 19.586], [7.342, 0.685, 23.693], [2.044, 9.429, 21.727], [0.802, 2.431, 23.315], [7.342, 7.687, 23.704], [3.033, 4.015, 20.071], [7.342, 4.18, 23.699], [4.899, 4.185, 23.741], [0.887, 0.523, 16.769], [4.898, 7.679, 23.744], [4.578, 2.433, 21.928], [4.06, 5.674, 17.879], [8.48, 0.66, 20.08], [9.569, 10.447, 17.498], [8.495, 4.175, 20.093], [6.829, 5.718, 17.64], [6.047, 2.432, 23.322], [9.82, 9.431, 21.936], [4.58, 0.532, 17.617], [3.32, 1.018, 15.414], [7.806, 0.026, 16.28], [4.9, 0.684, 23.744], [7.293, 5.94, 21.744], [6.046, 9.431, 23.325], [7.078, 9.184, 17.754], [0.896, 8.624, 18.762], [9.864, 9.721, 19.442], [0.797, 5.932, 23.318], [2.294, 2.141, 19.469], [2.523, 9.477, 19.576], [1.586, 9.507, 15.638], [3.459, 7.681, 22.213], [6.042, 5.932, 23.325], [4.088, 2.539, 17.997], [4.555, 9.323, 18.807], [8.706, 7.683, 22.226], [8.619, 8.121, 19.988], [7.292, 9.433, 21.74], [5.397, 4.054, 17.579], [4.576, 5.934, 21.925], [10.154, 4.185, 23.746], [7.99, 1.757, 15.173], [2.095, 7.685, 23.691], [6.061, 0.87, 19.148], [9.822, 5.935, 21.932], [2.665, 5.791, 19.339], [6.55, 9.333, 19.68], [3.494, 0.738, 20.195], [3.462, 4.183, 22.21], [9.664, 4.245, 16.936], [1.719, 4.232, 15.913], [2.049, 2.434, 21.727], [3.124, 7.595, 20.099], [2.095, 4.178, 23.684], [7.158, 5.708, 19.606], [3.464, 0.682, 22.21], [8.71, 4.184, 22.225], [10.155, 0.683, 23.744], [9.825, 2.435, 21.932], [0.8, 9.429, 23.317], [5.952, 4.088, 19.598], [8.712, 0.683, 22.222], [2.095, 0.68, 23.681], [1.024, 2.581, 17.877], [8.15, 3.622, 15.77], [2.046, 5.938, 21.731], [10.153, 7.68, 23.748], [7.297, 2.437, 21.738], [6.029, 7.396, 19.658], [0.867, 0.533, 19.855], [8.272, 5.581, 14.524], [3.792, 3.283, 13.911], [3.389, 10.441, 11.593], [0.4, 1.384, 15.161], [7.087, 7.481, 13.943], [10.154, 10.106, 13.412], [9.678, 7.044, 17.008], [5.24, 1.867, 14.351], [5.32, 7.588, 17.311], [4.36, 5.326, 14.255], [4.108, 9.218, 16.278], [8.124, 9.098, 15.045], [7.307, 2.924, 17.64], [1.674, 2.853, 14.245], [6.779, 9.083, 12.358], [5.632, 7.445, 10.626]]}, "structure_after_r2SCAN": {"cell_angstrom": [10.5, 10.5, 29.0], "elements": "O O O O Si O O Si Si Si O O Si O O O O Si Si O O O O O Si Si O Si O O O O O Si Si Si O Si Si Si Si O O O O O O Si O O O O O O O O O O Si Si Si O O Si O O Si O O O Si O O O O O Hf O O Hf O O O O Hf O O O O O O O Hf O Hf O Hf O O Hf O O Hf Hf Hf Hf O Hf Hf O O Hf O O Hf O O O O O O Hf Hf O Hf O O O O O Hf Hf Hf O O Hf O Hf O O Hf O O O O O O O Y O Y Tl Tl Y Y Y O O O Y O O", "tags": "101101000001100010010001011001010111111110001101100101011110111010010001211112222122122111112211122211121112211212122121211121121212222212211222111111111111111111", "positions_angstrom": [[1.273, 3.84, 11.884], [8.428, 9.501, 7.398], [1.315, 2.523, 9.533], [7.64, 8.748, 9.658], [6.46, 1.243, 5.921], [10.017, 3.442, 14.093], [7.334, 5.438, 5.638], [0.918, 10.482, 6.436], [5.293, 10.36, 8.166], [8.407, 6.592, 6.097], [3.147, 2.494, 6.004], [8.783, 4.448, 11.974], [5.714, 5.828, 10.972], [2.041, 4.934, 5.975], [6.105, 4.55, 7.888], [6.341, 0.931, 7.514], [5.223, 0.106, 9.776], [0.314, 2.493, 8.248], [7.405, 8.448, 8.093], [2.022, 9.732, 10.092], [0.814, 1.424, 7.158], [8.409, 8.034, 5.266], [5.873, 8.886, 7.705], [5.816, 5.629, 12.555], [0.693, 5.272, 6.842], [0.968, 3.789, 17.141], [5.336, 1.307, 11.978], [3.574, 0.929, 6.05], [9.287, 2.164, 8.641], [5.341, 2.72, 9.656], [3.861, 0.274, 7.525], [3.665, 9.42, 13.447], [2.281, 0.068, 5.538], [0.686, 9.442, 9.27], [7.121, 8.189, 11.074], [8.485, 5.53, 10.83], [6.22, 0.292, 15.988], [0.534, 6.479, 9.541], [9.106, 1.279, 9.993], [9.508, 4.78, 13.39], [3.42, 9.571, 15.042], [7.872, 6.982, 7.589], [10.147, 10.115, 5.487], [5.003, 0.852, 5.252], [0.171, 5.881, 13.008], [0.064, 7.996, 9.642], [0.218, 3.897, 7.507], [5.936, 1.463, 10.501], [2.84, 0.059, 17.802], [9.927, 5.966, 6.071], [1.153, 6.205, 8.07], [1.597, 6.179, 10.732], [7.592, 0.254, 5.261], [8.229, 7.0, 11.549], [3.555, 4.084, 8.015], [7.544, 1.251, 10.4], [2.762, 5.595, 13.155], [7.039, 5.178, 10.232], [1.017, 2.414, 11.127], [6.264, 4.364, 6.256], [1.534, 5.459, 12.178], [9.944, 10.428, 9.712], [9.7, 5.562, 9.774], [4.898, 4.13, 8.929], [9.936, 1.99, 11.227], [6.743, 2.852, 5.807], [3.355, 4.049, 6.39], [1.956, 1.438, 11.995], [0.94, 9.397, 7.64], [4.732, 4.597, 5.701], [8.635, 9.6, 5.789], [4.522, 5.144, 10.13], [4.996, 8.984, 21.703], [5.762, 6.648, 15.189], [1.321, 4.924, 18.279], [6.197, 3.521, 15.462], [7.717, 2.118, 19.389], [7.765, 0.238, 23.463], [2.467, 8.983, 21.497], [1.225, 1.985, 23.085], [7.765, 7.24, 23.475], [3.437, 3.621, 19.872], [7.765, 3.733, 23.469], [5.322, 3.739, 23.512], [1.204, 0.337, 16.61], [5.321, 7.233, 23.514], [5.0, 1.987, 21.698], [4.343, 5.324, 17.74], [8.777, 0.12, 19.834], [9.948, 10.113, 17.276], [8.935, 3.767, 19.868], [7.142, 5.377, 17.49], [6.47, 1.985, 23.092], [10.243, 8.984, 21.706], [4.875, 0.208, 17.44], [3.7, 0.674, 15.401], [8.124, -0.28, 16.185], [5.323, 0.237, 23.514], [7.716, 5.493, 21.514], [6.468, 8.984, 23.095], [7.497, 8.873, 17.675], [1.266, 8.152, 18.459], [10.185, 9.19, 19.164], [1.22, 5.485, 23.088], [2.694, 1.782, 19.279], [2.825, 9.067, 19.348], [1.853, 9.266, 15.473], [3.882, 7.235, 21.983], [6.464, 5.486, 23.095], [4.387, 2.201, 17.86], [4.908, 8.988, 18.626], [9.129, 7.237, 21.996], [9.107, 7.411, 19.798], [7.715, 8.986, 21.51], [5.727, 3.762, 17.538], [4.999, 5.487, 21.695], [10.577, 3.739, 23.516], [8.332, 1.442, 15.011], [2.518, 7.238, 23.461], [6.36, 0.574, 18.98], [10.245, 5.488, 21.702], [2.947, 5.407, 19.231], [6.839, 9.094, 19.528], [3.826, 0.325, 19.977], [3.885, 3.736, 21.98], [9.888, 3.839, 16.845], [1.9, 4.077, 15.864], [2.472, 1.988, 21.497], [3.51, 7.207, 19.884], [2.518, 3.732, 23.454], [7.786, 5.542, 19.37], [3.887, 0.235, 21.98], [9.133, 3.737, 21.995], [10.578, 0.236, 23.514], [10.248, 1.989, 21.702], [1.223, 8.983, 23.087], [6.421, 3.756, 19.44], [9.135, 0.236, 21.992], [2.518, 0.233, 23.451], [1.33, 2.269, 17.766], [8.396, 3.325, 15.641], [2.469, 5.492, 21.501], [10.576, 7.233, 23.519], [7.72, 1.991, 21.508], [6.455, 7.069, 19.49], [1.153, -0.013, 19.645], [8.414, 5.339, 14.447], [3.991, 3.04, 13.89], [3.437, 10.354, 11.557], [0.788, 1.262, 15.019], [7.297, 7.274, 13.912], [9.878, 10.437, 13.225], [11.203, 6.984, 15.975], [5.477, 1.622, 14.294], [5.622, 7.219, 17.265], [4.586, 5.074, 14.232], [4.347, 8.822, 16.151], [8.435, 8.823, 14.939], [7.598, 2.53, 17.435], [1.85, 2.853, 14.088], [6.958, 9.014, 12.4], [5.719, 7.426, 10.664]]}, "run_times": ["melt and quench of 2 cells with the learned potential PET-MAD, 64 runs (162 atoms): 1,993 to 5,493 s each on 4 vCPUs (AMD EPYC, Intel Xeon).", "r²SCAN relaxation, 126 runs (162 atoms): 98 to 1,571 s each on 16 vCPUs (AMD EPYC, Intel Xeon).", "HSE06 single point, 3 runs (162 atoms): 834 to 1,563 s each on 16 vCPUs (Intel Xeon)."]}